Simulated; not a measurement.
{"formula": "Cs4PaNp3S12", "space_group": "Im-3m", "property": "orbital make-up of the electronic states", "method": {"name": "r²SCAN+rVV10, with Löwdin's projections of the states", "program": "our DFT code", "known_error": "In our tests on 61 crystals, our DFT code and VASP agreed within 0.05 eV on a centre and 1 point on a share nine times in ten, but another choice of orbitals often changes a share by 10 to 60% of itself, and typically moves a centre by 0.1 eV, or by 0.3 for an early metal's d and 0.7 for a metal's p."}, "notes": ["Our DFT code projects the states on free atoms' orbitals, made orthogonal by Löwdin's method, and our own script averages over energy, so counts and shares are approximate.", "A shell's centre is the mean energy of the middle 80% of its filled states, over all its element's atoms, and its marks are the means around their 10% and 90% points. Its count includes its share of the bonds, so a formally empty shell has one too.", "Energies are from the Fermi level, and states are counted down to −12 eV, or −17 for Cs 5p, Pa 6d, Np 6d and S 3p. A shell may have gaps between its marks, so its centre is a mean and needn't be a level. Weight in a distant band can pull a mark far out, and the centre too.", "In reality the 5f states of Pa and Np are much changed by spin–orbit coupling and by correlation, which are left out, so their figures are only a rough guide.", "Densities of states are of both spins, and are converged to about 5%, except beside narrow peaks and in dips. Those at the Fermi level are averaged over about 0.1 eV, so beside a steep edge they take in its tail.", "The empty d shell of Cs isn't projected on, though those of Ca, Sr and Ba are. So the other atoms' figures take in part of that weight, and can read up to about a fifth higher than they would beside one of those three.", "The rest of the states lies in shells that aren't named, such as most elements' outer s, or in no orbital, as between the atoms. Most metals' empty p shells aren't projected on, so their neighbours' counts and shares take in part of that weight.", "The d shells of Pa and Np are wide enough to take in part of the neighbours' states, so their weight in the filled states and at the Fermi level can be too high.", "These states are calculated without spin–orbit coupling, which would split Cs 5p.", "The remaining notes are on the crystal's structure and ground state.", "Few compounds of Pa have been made, so a missing competing phase is likelier than usual.", "A partly filled 5f shell has several states in r²SCAN, and a calculation can end in one that is up to 0.1 eV per atom above the lowest, with another gap and another ranking of the magnetic orders.", "The ground state's moments on neptunium are the spins alone, without the orbital moments that spin–orbit coupling brings. The real moments on neptunium, and their order, may be quite different, or they may vanish.", "r²SCAN puts the filled 5f levels of protactinium and neptunium too high and the empty ones too low, which can close a gap, and then makes its magnetic order unreliable.", "r²SCAN+rVV10 can give a metal moments that are too large, or that the real one lacks, and can choose the wrong order."], "caution": "The crystal's structure or ground state is in some doubt; see the notes after the results.", "structure": {"cell": {"a": 10.454}, "sites": [["Cs", "8c", 0.25, 0.25, 0.25], ["Pa", "2a", 0, 0, 0], ["Np", "6b", 0, 0.5, 0.5], ["S", "12d", 0.25, 0, 0.5], ["S", "12e", 0.2507, 0, 0]], "relaxed_in": "r²SCAN+rVV10", "starting_structure": "a calculated one from the Alexandria database"}, "values": {"filled_shells": {"Cs 5p": {"electrons_per_atom": 6.0, "centre_eV": -7.48, "lower_mark_eV": -7.6, "upper_mark_eV": -7.0}, "Pa 6d": {"electrons_per_atom": 2.8, "centre_eV": null, "lower_mark_eV": null, "upper_mark_eV": -2.1}, "Pa 5f": {"electrons_per_atom": 1.7, "centre_eV": -1.74, "lower_mark_eV": -3.6, "upper_mark_eV": -0.8}, "Np 6d": {"electrons_per_atom": 2.6, "centre_eV": null, "lower_mark_eV": null, "upper_mark_eV": -2.1}, "Np 5f": {"electrons_per_atom": 3.9, "centre_eV": -1.4, "lower_mark_eV": -2.4, "upper_mark_eV": -0.4}, "S 3p": {"electrons_per_atom": 4.5, "centre_eV": -2.16, "lower_mark_eV": -3.6, "upper_mark_eV": -1.0}}, "states_at_the_fermi_level_per_eV_per_atom": 0.21, "mean_states_per_eV_per_atom_in_ranges_from_the_fermi_level": {"−1.5 to 0 eV": 0.66, "−0.3 to 0 eV": 0.26, "0 to 0.3 eV": 0.31, "0 to 1.5 eV": 0.73}, "shares_at_the_fermi_level_percent": {"Np 5f": 51, "S 3p": 40, "Pa 5f": 3, "Np 6d": 1, "Pa 6d": 1, "the rest": 4}, "states_at_the_fermi_level_per_eV_per_atom_of_its_element": {"Pa 6d": 0.027, "Pa 5f": 0.12, "Np 6d": 0.021, "Np 5f": 0.72, "S 3p": 0.14}}, "ground_state": {"method": "r²SCAN+rVV10", "program": "our DFT code", "energy_above_hull_meV_per_atom": 56, "magnetic_order": "ferromagnetic"}, "notes_on_the_results": {"notes": ["Part of Pa 6d lies far down, among the s bands, which pull its lower mark down to −12.1 eV, and can pull its centre too, which comes out at −4.67 eV, so neither is given as a value.", "Part of Np 6d lies far down, among the s bands, which pull its lower mark down to −12.1 eV, and can pull its centre too, which comes out at −4.63 eV, so neither is given as a value.", "Within 1.5 eV of the Fermi level the density of states, per eV and atom and averaged over about 0.1 eV, is highest (1.60) at the lower end of that range. Within 1.5 eV of the Fermi level it is lowest (0.21) at the Fermi level.", "The remaining notes are on the crystal's structure and ground state.", "A distortion to a lower symmetry shifts atoms by up to 0.06 Å, which is averaged out in the structure that is given.", "Spin–orbit coupling takes the ground state's density of states at the Fermi level from 0.21 to 0.30 per eV per atom."]}, "run_times": {"this_property": ["Our DFT code, r²SCAN+rVV10 single point with density of states (20 atoms, 5×5×5 k-mesh, 9×9×9 k-mesh for the density of states, spin-polarised): 4.2 min on 16 vCPUs (Intel Xeon)."]}}